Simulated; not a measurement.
{"formula": "Rb2NaUBr6", "space_group": "P2_1/c", "property": "refractive index and optical absorption", "method": {"name": "r²SCAN+U by independent particles, moved to HSE06's gap, without excitons, local fields, phonons or spin–orbit coupling", "program": "dft", "known_error": "We have no test on magnets, and in our tests on 54 other crystals with direct gaps over 1.2 eV, it missed the refractive index measured below the gap by 3% on average."}, "notes": ["In a magnet one shift for all transitions is crude, and those within an ion's own shell, which colour many such crystals, are missing. With uranium, spin–orbit coupling could lower the edge by anything from almost nothing to about 1.2 eV, and no value from this spectrum is corrected for that. If p, d or f levels of uranium form a band edge, spin–orbit coupling mixes them, which can brighten a weak or forbidden transition, though not one that parity forbids. r²SCAN+U misplaces the f levels of uranium, so the transitions from or to them are unreliable.", "Spin–orbit coupling, which is left out, splits a partly filled f shell, and may change the gap and this spectrum markedly.", "The onsets share the error of HSE06's gap. We have no test on such magnets, and in our tests on four magnetic dioxides of actinides HSE06 missed the measured gap by 0.3 eV on average.", "Coordinates of k are in the reciprocal axes of the conventional cell.", "The remaining notes are on the crystal's structure and ground state.", "The ground state's moments on uranium are the spins alone, without the orbital moments that spin–orbit coupling brings. The real moments on uranium, and their order, may be quite different, or they may vanish.", "In our tests on UO₂, CeO₂ and CeF₃, the gap in r²SCAN+U was about 1 to 3 eV too narrow (against the measured gaps in Chen and Kaltsoyannis, J. Phys. Chem. C 126, 11426, 2022; Lukens et al., Chemical Science, 2023; and Itoh et al., Journal of Luminescence, 2009).", "With spin–orbit coupling a gap in r²SCAN+U is usually too narrow, so it needn't be nearer the real one than the gap without.", "r²SCAN+U can choose the wrong magnetic order, or give one to a crystal that really has none."], "caution": "The crystal's structure or ground state is in some doubt; see the notes after the results.", "structure": {"cell": {"a": 7.832, "b": 8.245, "c": 13.675, "beta": 124.31}, "sites": [["Rb", "4e", 0.2249, 0.0723, 0.7487], ["Na", "2a", 0, 0, 0], ["U", "2d", 0.5, 0, 0.5], ["Br", "4e", 0.1506, 0.1963, 0.4533], ["Br", "4e", 0.261, 0.7031, 0.4536], ["Br", "4e", 0.3425, 0.0209, 0.25]], "relaxed_in": "r²SCAN+U (U = 1 eV on uranium)", "starting_structure": "a calculated one from the Alexandria database"}, "values": {"refractive_index_at_long_wavelengths": 1.74, "electronic_permittivity": 3.04, "refractive_index_at_589_nm": 1.79, "birefringence_at_long_wavelengths": 0.004, "birefringence_at_589_nm": 0.004, "abbe_number": 18, "onset_of_direct_absorption_at_1_per_μm_eV": 3.15, "onset_above_band_gap_eV": 0.04, "onset_of_direct_absorption_at_10_per_μm_eV": 3.3, "direct_absorption_at_589_nm_per_μm": 0, "efficiency_of_an_ideal_solar_cell_0.5_μm_thick_by_direct_absorption_percent": 2.3}, "ground_state": {"method": "r²SCAN+U", "program": "dft", "energy_above_hull_meV_per_atom": 15, "magnetic_order": "ferromagnetic", "kind_of_order_is_decided_in_this_method": false}, "notes_on_the_results": {"notes": ["Every transition is moved up by 0.49 eV, which makes the least direct gap 3.12 eV, as in HSE06. That is also its band gap, to within 0.02 eV.", "The transition across r²SCAN+U's least direct gap, at the zone-boundary point k = (0.5, 0, 0), is weak: its Kane energy 2|p|²/m is 0.12 eV, as a mean over polarisations. Several states lie at each end, and the Kane energy is summed over those at one end. The first transition at that point whose mean Kane energy is 1 eV or more lies 2.87 eV higher.", "The polarisations' onsets lie close together: their spread, from where one reaches 1 per μm to where all do, is 0.01 eV.", "Up to 10 eV, the mean ε₂, smoothed by 0.1 eV, has peaks of 1.4 at 3.4 eV, 3.8 at 6.7 eV, 2.7 at 7.6 eV and 4.6 at 8.6 eV.", "Sunlight (AM1.5G) offers 1.3 mA/cm² above the band gap of 3.11 eV, of which a film 500 nm thick on a mirror, with no reflection at its front, absorbs 0.9. With only the radiative loss of a perfect absorber with that gap, a film's efficiency would be 2.3%.", "The remaining notes are on the crystal's structure and ground state.", "The magnetic order is undecided, since the lowest states are too close to rank with confidence. The spins lie 7.8 Å or more apart and hardly couple, so they would be paramagnetic at all but the lowest temperatures."]}, "run_times": {"this_property": ["HSE06 single point with band energies, 2 runs (20 atoms, 12 k-points, bands at 7 k-points, spin-polarised): 9.9 to 10 min each on 32 vCPUs (Intel Xeon).", "PBEsol+U single point, 2 runs (20 atoms, 4 k-points, spin-polarised): 26 s to 4.7 min each on 4 vCPUs (Intel Xeon).", "PBEsol+U search for the lowest filling of the orbitals (20 atoms, 4 k-points, spin-polarised, light settings): 4.6 min on 4 vCPUs (Intel Xeon).", "r²SCAN+U single point with independent-particle optics, 2 runs (20 atoms, 72 k-points, spin-polarised): 3.3 min (1 k-point for the optics, 73 empty bands) and 38 min (147 empty bands, k·p interpolation between the k-points) on 16 vCPUs (Intel Xeon).", "Together these used 22 vCPU-hours."]}}